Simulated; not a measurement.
{"formula": "Ca2Pd3Ga2", "space_group": "C2/m", "property": "Bader charges", "method": {"name": "r²SCAN, with Bader's analysis of the density", "program": "our DFT code", "known_error": "In our tests on over 100 crystals, our DFT code's and VASP's mean charges of an element differed by 0.01 e in the median, and by about 0.3 e at most, in perchlorates, where our DFT code's match a calculation with all the electrons."}, "notes": ["A Bader charge is not an oxidation state: in a salt it's usually smaller, and in an alloy it also counts how the atoms share the space.", "Our own script averages the atoms' charges, and gives any maximum of the density on a bond between two like atoms of a non-metal or metalloid to those atoms.", "Electrons between the atoms, as in an electride, count as an atom's unless the density has a maximum there."], "values": {"mean_charges_e": {"Ca": 1.38, "Pd": -0.9, "Ga": -0.03}, "mean_basin_volumes_Å3": {"Ca": 14.0, "Pd": 23.7, "Ga": 18.7}}, "structure": {"cell": {"a": 10.751, "b": 3.889, "c": 7.138, "beta": 113.76}, "sites": [["Ca", "4i", 0.3731, 0, 0.241], ["Pd", "2a", 0, 0, 0], ["Pd", "4i", 0.1335, 0, 0.4416], ["Ga", "4i", 0.3535, 0, 0.7741]], "relaxed_in": "r²SCAN", "starting_structure": "a calculated one from the Alexandria database"}, "ground_state": {"method": "r²SCAN", "program": "our DFT code", "energy_above_hull_meV_per_atom": 69, "magnetic_order": "none"}, "run_times": {"this_property": ["Our DFT code, r²SCAN single point with Bader charges (7 atoms, 756 k-points): 12 s on 16 vCPUs (AMD EPYC)."]}}